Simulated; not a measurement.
{"formula": "In2BP3O12", "space_group": "P6_3/m", "property": "dielectric response", "method": {"name": "r²SCAN perturbation theory, at 0 K", "program": "dft", "known_error": "In our tests against measurements, in r²SCAN, electronic permittivities of main-group and closed-shell compounds were typically 4% too high (65 crystals), and static ones under 20 were 4% off (85, mostly measured at room temperature)."}, "notes": ["The indices and the reflectance, at normal incidence, hold well below the gap and above the vibrations, and the polarisability is by Clausius and Mossotti's relation. A single permittivity is a mean over directions, and the single index and the reflectance follow from the mean electronic permittivity. The principal indices are listed lowest first, and the birefringence is their spread.", "Tensors have x along a and y in the plane of a and b, and a Born tensor is that of the atom at its site's listed position, with a row for each direction of the field. An element's sites are numbered in the structure's order.", "The listed frequencies are harmonic, at Γ and transverse, with each degenerate set given once. Stability away from Γ wasn't calculated.", "The remaining notes are on the crystal's structure and ground state.", "The gap in r²SCAN is typically 20 to 30% too narrow, by our tests."], "values": {"static_permittivity": 6.16, "electronic_permittivity": 2.72, "ionic_permittivity": 3.43, "refractive_index": 1.65, "principal_refractive_indices": [1.641, 1.656, 1.656], "birefringence": 0.015, "reflectance_below_the_gap": 0.06, "electronic_polarisability_Å3_per_formula_unit": 19.8, "static_permittivity_tensor": [[6.07, 0, 0], [0, 6.07, 0], [0, 0, 6.33]], "electronic_permittivity_tensor": [[2.74, 0, 0], [0, 2.74, 0], [0, 0, 2.69]], "born_charges_e": [{"site": "In", "mean": 3.46, "tensor": [[3.32, -0.18, 0], [0.18, 3.32, 0], [0, 0, 3.75]]}, {"site": "B", "mean": 2.43, "tensor": [[3.22, -0.7, 0], [0.7, 3.22, 0], [0, 0, 0.85]]}, {"site": "P", "mean": 3.73, "tensor": [[3.72, 0.48, 0], [-0.57, 3.94, 0], [0, 0, 3.53]]}, {"site": "O1", "mean": -1.73, "tensor": [[-1.9, 1.07, 0], [0.95, -2.53, 0], [0, 0, -0.75]]}, {"site": "O2", "mean": -1.81, "tensor": [[-1.5, -0.89, 0], [-0.74, -2.39, 0], [0, 0, -1.55]]}, {"site": "O3", "mean": -1.65, "tensor": [[-1.85, -0.16, 0.92], [0, -1.1, 0.06], [0.72, 0.15, -2.01]]}], "infrared_active_frequencies_cm-1": [148, 201, 217, 223, 234, 356, 423, 444, 510, 582, 588, 632, 886, 966, 1082, 1190, 1390], "permittivity_that_each_adds": [0.68, 0.87, 0.03, 0.32, 0.17, 0.12, 0.07, 0.08, 0.15, 0.05, 0.14, 0.05, 0.1, 0.15, 0.18, 0.14, 0.11], "other_optical_frequencies_cm-1": [63, 76, 76, 105, 107, 118, 142, 155, 169, 179, 200, 204, 210, 212, 227, 234, 236, 238, 240, 282, 286, 326, 329, 361, 430, 439, 453, 453, 456, 466, 516, 557, 572, 586, 595, 598, 599, 673, 673, 675, 888, 964, 1041, 1052, 1072, 1099, 1144, 1149, 1165, 1187, 1202, 1229, 1377], "highest_polar_longitudinal_frequency_cm-1": 1447}, "structure": {"cell": {"a": 8.205, "c": 7.8}, "sites": [["In", "4f", "1/3", "2/3", 0.0447], ["B", "2a", 0, 0, 0.25], ["P", "6h", 0.3501, 0.0417, 0.25], ["O", "6h", 0.0612, 0.1878, 0.25], ["O", "6h", 0.1244, 0.5131, 0.25], ["O", "12i", 0.1542, 0.735, 0.5866]], "relaxed_in": "r²SCAN", "starting_structure": "a measured one from the Crystallography Open Database"}, "ground_state": {"method": "r²SCAN", "program": "dft", "energy_above_hull_meV_per_atom": 11, "magnetic_order": "none"}, "notes_on_the_results": {"notes": ["Of the 3.43 that the ions add to the mean permittivity, 0.87 comes from the vibration at 201 cm⁻¹ (kinetic energy 66% O, 20% In and 14% P), 0.68 from that at 148 cm⁻¹ (70% O and 25% In) and 0.32 from that at 223 cm⁻¹ (53% O, 27% In and 13% P). The polar vibrations' mean frequency, weighted by what each adds and taken over inverse squares, is 227 cm⁻¹.", "The lowest optical vibration's kinetic energy is 60% O and 35% In, and the highest one's 66% B and 33% O.", "The structure's symmetry forbids piezoelectricity."]}, "run_times": {"this_property": ["r²SCAN DFPT Γ-point phonons, permittivity and Born charges with their ground state (36 atoms, 3×3×3 k-mesh, further k-points of its own for the field's response): 1.7 min on 16 vCPUs (AMD EPYC)."]}}